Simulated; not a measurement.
{"formula": "Sr9Tl4H", "space_group": "I4/m", "property": "optical response and colour of a metal", "method": {"name": "r²SCAN", "program": "dft", "known_error": "In our tests on 21 metals, its reflectance near 633 nm missed the measured one by 4 percentage points in the median, but by 19 to 28 in copper, TiN and AuAl₂, and in an earlier test by 38 in VN."}, "notes": ["The spectrum is that of independent particles, without local fields or spin–orbit coupling. The free electrons' damping isn't calculated, but taken as 0.1 eV. The transitions between bands are smeared by 0.1 eV, and their lifetimes, which would smooth peaks and dips, are left out.", "A reflectance is a flat surface's at normal incidence, and the colour is that of its mirror reflection in daylight. They and ε are means over polarisations. The film is free-standing and has that mean ε, and the sunlight is AM1.5G. The sphere is far smaller than the wavelength, and a value for a range is a mean over photon energy.", "The lowest plasmon is taken as the first energy at which ε₁ rises through zero with an ε₂ under 2, or under 5 if that zero is sharp. The strongest peak of energy loss can lie far higher. Over 8 eV ε₁ often grazes zero, so the plasmon can be many eV wide, and another zero could have counted. Its energy hasn't been tested against measurement."], "structure": {"cell": {"a": 13.383, "c": 5.653}, "sites": [["Sr", "2a", 0, 0, 0], ["Sr", "8h", 0.1114, 0.3781, 0], ["Sr", "8h", 0.3177, 0.6079, 0], ["Tl", "8h", 0.0962, 0.7606, 0], ["H", "2b", 0, 0, 0.5]], "relaxed_in": "r²SCAN", "starting_structure": "a calculated one, made by putting other elements into a structure from the Materials Project or the Crystallography Open Database and relaxing it with the learned potential PET-OMat"}, "values": {"unscreened_plasma_energy_of_free_electrons_eV": 1.45, "least_unscreened_plasma_energy_over_polarisations_eV": 1.39, "polarisation_of_plasmon_and_onset": "along c", "lowest_plasmon_eV": 9.07, "interband_onset_eV": null, "reflectance_percent": {"450 nm": 46, "550 nm": 50, "633 nm": 53, "650 nm": 54}, "permittivity_at_633_nm": {"ε1": -3.7, "ε2": 13}, "interband_ε2": {"0.5 eV": 32, "0.75 eV": 20, "1 eV": 29, "1.25 eV": 18, "1.5 eV": 18, "2 eV": 12, "3 eV": 6.5, "5 eV": 3.6}, "plasmonic_quality_−ε1/ε2_at_633_nm": 0.28, "colour_CIELAB": {"L*": 76, "a*": 2, "b*": 4, "C*": 5}, "sunlight_absorbed_by_an_opaque_piece_percent": 48, "daylight_through_a_10_nm_film_percent": 39, "width_of_hyperbolic_range_eV": 0.0, "absorption_of_a_small_sphere_in_water_um2_per_um3": {"400 to 700 nm": 30, "700 to 1350 nm": 6.9}, "mean_interband_ε2_from_800_to_2500_nm": 22}, "ground_state": {"method": "r²SCAN", "program": "dft", "energy_above_hull_meV_per_atom": 7, "magnetic_order": "none"}, "notes_on_the_results": {"notes": ["The free electrons' plasma energy is 1.45 eV (1.4 across c and 1.6 along c). The plasmon is given for light polarised along c, where the crystal conducts best. That polarisation's ε₁ first rises through zero at 0.72 eV, but with an ε₂ of 17 that is too damped to count as a plasmon. The lowest zero that is sharp, or has little loss, is the plasmon at 9.07 eV.", "Up to 8 eV, the mean ε₂ of the transitions between bands has a local peak of 29 at 1.0 eV. For light polarised along c, the ε₂ of the transitions between bands is already over 1 at 0.3 eV, the lowest energy that is looked at, so no onset is given. A clear window, in which it stays under 1 just above the plasmon, is looked for only where the plasmon lies under 5 eV.", "The absorption of a small sphere of it in water has no strong, clear peak between 0.5 and 5 eV, but rises to 97 μm² per μm³ by 5 eV. The sphere's plasmon needs ε₁ near −3.5 and a small ε₂.", "From 1.05 eV to 1.64 eV, ε₁ is negative for one polarisation and positive for another, and that is the widest of several such stretches. But to count as hyperbolic it has to be larger in size than ε₂ in both, and no such range is 0.05 eV wide. Within that stretch it comes nearest at 1.21 eV, where ε is −6.7 + 21i across c and 5.7 + 18i along c."]}, "run_times": {"this_property": ["r²SCAN single point with independent-particle optics (14 atoms, 160 k-points, 80-point k-mesh for the optics, 252 bands, k·p interpolation between the k-points): 48 s on 16 vCPUs (Intel Xeon)."]}}